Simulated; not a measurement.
{"formula": "Fr3Sn2Br9", "space_group": "P-3m1", "property": "optical response and colour of a metal", "method": {"name": "r²SCAN+rVV10", "program": "dft", "known_error": "In our tests on 21 metals, its reflectance near 633 nm missed the measured one by 4 percentage points in the median, but by 19 to 28 in copper, TiN and AuAl₂, and in an earlier test by 38 in VN."}, "notes": ["The spectrum is that of independent particles, without local fields or spin–orbit coupling. The free electrons' damping isn't calculated, but taken as 0.1 eV. The transitions between bands are smeared by 0.1 eV, and their lifetimes, which would smooth peaks and dips, are left out.", "A reflectance is a flat surface's at normal incidence, and the colour is that of its mirror reflection in daylight. They and ε are means over polarisations. The film is free-standing and has that mean ε, and the sunlight is AM1.5G. The sphere is far smaller than the wavelength, and a value for a range is a mean over photon energy.", "The remaining notes are on the crystal's structure and ground state.", "Nearly all the compounds of Fr from which the hull is built are copies of like elements' compounds, so a missing competing phase is likelier than usual."], "caution": "Some of these results are doubtful; see the notes after them.", "values": {"unscreened_plasma_energy_of_free_electrons_eV": null, "polarisation_of_plasmon_and_onset": "none, as they are those of the mean ε", "lowest_plasmon_eV": null, "interband_onset_eV": null, "reflectance_percent": {"450 nm": 10, "550 nm": 10, "633 nm": 8, "650 nm": 8}, "permittivity_at_633_nm": {"ε1": 2.9, "ε2": 0.45}, "interband_ε2": {"0.5 eV": 13, "0.75 eV": 9.7, "1 eV": 2.5, "1.25 eV": 1.4, "1.5 eV": 1.2, "2 eV": 0.39, "3 eV": 0.5, "5 eV": 1.3}, "colour_CIELAB": {"L*": 38, "a*": -9, "b*": -1, "C*": 9}, "sunlight_absorbed_by_an_opaque_piece_percent": 82, "daylight_through_a_10_nm_film_percent": 93, "width_of_hyperbolic_range_eV": 0.28, "absorption_of_a_small_sphere_in_water_um2_per_um3": {"400 to 700 nm": 3.6, "700 to 1350 nm": 9.8}, "mean_interband_ε2_from_800_to_2500_nm": 5.1}, "structure": {"cell": {"a": 7.801, "c": 9.588}, "sites": [["Fr", "1a", 0, 0, 0], ["Fr", "2d", "1/3", "2/3", 0.3379], ["Sn", "2d", "1/3", "2/3", 0.8172], ["Br", "3e", 0.5, 0, 0], ["Br", "6i", 0.1688, 0.8312, 0.6677]], "relaxed_in": "r²SCAN+rVV10", "starting_structure": "a guess, made by putting other elements into another crystal's structure, with its cell estimated from like compounds, by learned potentials and a fit to DFT's volumes"}, "ground_state": {"method": "r²SCAN+rVV10", "program": "dft", "energy_above_hull_meV_per_atom": 10, "magnetic_order": "none"}, "notes_on_the_results": {"notes": ["In this method it is a semimetal, whose few free carriers depend on how the Fermi level is smeared. Their plasma energy comes out about 0.4 eV (0.5 across c and 0.1 along c), which is too rough to count as a value, and the plasmon gets none either.", "Up to 8 eV, the mean ε₂ of the transitions between bands has local peaks of 1.4 at 2.6 eV, 3.8 at 4.4 eV and 4.0 at 6.2 eV. It is already over 1 at 0.3 eV, the lowest energy that is looked at, so no onset is given. But it falls under 1 higher up. Counting only energies below 5 eV, it stays there longest from 2.72 eV, and that stretch ends at 3.68 eV.", "Between 0.5 and 5 eV, a small sphere of it in water absorbs with its most prominent peak at 1.01 eV, where its cross-section for each volume is 32 μm² per μm³ and ε is −2.8 + 2.1i for the polarisation that absorbs most. The sphere's plasmon needs ε₁ near −3.5 and a small ε₂.", "From 0.85 eV to 1.13 eV the crystal is hyperbolic: ε₁ is negative for one polarisation and positive for another, and in both larger in size than ε₂. The loss matters least at 1.00 eV, where ε is −3.0 + 2.2i across c and 4.9 + 3.2i along c. Its lower end is set by the negative ε₁, and just beyond it ε is −6.5 + 6.7i across c. Its upper end is set by the negative ε₁, and just beyond it ε is −0.97 + 1.0i across c.", "The remaining notes are on the crystal's structure and ground state.", "The ground state's bands, in r²SCAN+rVV10, touch or overlap only slightly, and that functional can close a real gap."]}, "run_times": {"this_property": ["r²SCAN+rVV10 single point with independent-particle optics (14 atoms, 100 k-points, 133 empty bands, k·p interpolation between the k-points): 39 min on 16 vCPUs (Intel Xeon)."]}}